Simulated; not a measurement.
{"formula": "Ba2CaF6", "space_group": "Immm", "property": "point defect", "of": {"defect": "interstitial Ca"}, "method": {"name": "r²SCAN supercell at one k-point, searched from several starting structures in PBEsol, relaxed in VASP, given its energies by single points in our DFT code, corrected for its size, and set against HSE06's band edges", "program": "VASP 6.6.1 for the supercells' structures, with our DFT code for their energies, our DFT code for the band edges and the permittivity, and pydefect 0.10.1 for the correction", "known_error": "This sort of defect wasn't checked systematically, but donors' levels deeper than 0.1 eV were 0.4 eV from measured ones on average, and anion vacancies' 0.6 eV; formation energies were 0.5 eV off for Schottky and Frenkel pairs, nearly all in halides, and a like calculation of neutral oxygen vacancies was 0.8 eV off. All those tests but the oxygen vacancies' had VASP's energies for the supercells, and not our DFT code's. The cells weren't relaxed again in our DFT code, which would usually change the energies only slightly."}, "notes": ["Charges from +2 to −2 were calculated, in a supercell of 72 atoms whose images lie 10.3 Å apart. There, at one mean-value k-point, away from Γ, VASP relaxed 14 defect structures with PBEsol, and then, with r²SCAN, the best at each charge that the defect held. A relaxation stops, often at its first step in the second functional, once it is predicted to gain under 4 meV more in the first or 8 meV in the second, and that gain is counted. One that runs out of steps may have up to 50 meV left. The size correction (after Kumagai and Oba) uses a static permittivity of 7.6 to 11.1 by axis.", "The remaining notes are on the crystal's structure and ground state.", "The gap of a halide in r²SCAN is typically 25 to 35% too narrow, by our tests."], "caution": "Some of these results are doubtful; see the notes after them.", "values": {"host_band_gap_eV": 8.66, "stable_charges": null, "transition_levels": [{"charges": "+2/+1", "above_valence_band_eV": null, "below_conduction_band_eV": null}], "formation_energy_with_fermi_level_at_valence_band_top_eV": {"+2": -12.04, "+1": null}, "formation_energy_with_fermi_level_in_mid_gap_eV": -3.39, "growth_for_these_energies": {"favours_the_defect": "most", "chemical_potentials_from_elements_at_0_K_eV": {"Ca": -0.18}, "in_equilibrium_with": ["the phases into which the crystal would decompose, in its place", "elemental Ba", "solid BaF₂ from the Materials Project", "solid CaF₂ from the Materials Project"]}, "opposite_growth": {"chemical_potentials_from_elements_at_0_K_eV": {"Ca": -10.55}, "in_equilibrium_with": ["the phases into which the crystal would decompose, in its place", "F₂ gas at 1000 K and 1 bar", "solid CaF₂ from the Materials Project"], "adds_to_formation_energy_eV": 10.37}}, "structure": {"cell": {"a": 4.219, "b": 5.993, "c": 12.493}, "sites": [["Ba", "4i", 0, 0, 0.3368], ["Ca", "2a", 0, 0, 0], ["F", "4h", 0, 0.278, 0.5], ["F", "8l", 0, 0.2347, 0.1536]], "relaxed_in": "r²SCAN", "starting_structure": "a calculated one from the Alexandria database"}, "ground_state": {"method": "r²SCAN", "program": "our DFT code", "energy_above_hull_meV_per_atom": 43, "magnetic_order": "none"}, "notes_on_the_results": {"notes": ["Aligned by the mean electrostatic potential, HSE06's valence-band top lies 1.02 eV below r²SCAN's, and its conduction-band bottom 0.39 eV above r²SCAN's, whose gap is 7.25 eV with the supercell's settings. Unless it is said below, a deep level stays put while those edges move, so its depth changes by that edge's shift.", "The formation energies and levels are from single points in our DFT code with r²SCAN, at the same k-point, on the structures that VASP relaxed: the perfect cell's and the defect's at charges of +2, +1, 0, −1 and −2. The elements' energies are our DFT code's too, as the chemical potentials are. The structures, the spins, the orbitals that decide which states count, the trapped electron's binding and the relaxation that follows a capture are VASP's. So are r²SCAN's own gap and band edges above.", "The level (+2/+1) isn't settled: at a charge of +1, the search for a trapped electron found only one that has at most a quarter of its orbital on any one atom, and whose depth this method can't give. Such a carrier can still be a small polaron that one atom shares with its neighbours. By r²SCAN or r²SCAN+rVV10, with the self-interaction taken out, most that we examined had over two thirds of their orbital on seven atoms. Whatever that state's energy, the charges +2 and 0 cross 7.75 eV above the valence-band top and 0.91 eV below the conduction-band bottom.", "At a charge of +2, it has 8 F at 2.23 to 2.43 Å. At a charge of 0, with two unpaired electrons and 71% of the atoms' spin on six Ba, it has 8 F at 2.25 to 2.45 Å. At a charge of −1, with one unpaired electron and 73% of the atoms' spin on eight Ba, it has 4 F at 2.20 to 2.23 Å, and one Ca atom has moved 1.6 Å away from it.", "These energies put the crystal 43 meV per atom above its competing phases of other formulas, so it is taken as level with them, which narrows the chemical potentials' range or fixes them. From its element at 0 K, whatever else that would form, it costs 0.18 eV less.", "The following capture's numbers are only for information, and aren't settled, since the energy of one of its two charges isn't. At a charge of −1 the defect can capture a hole from the valence-band top, which frees 7.78 eV. The atoms then move, by 16.7 amu^½ Å in mass-weighted distance, and give 1.04 eV to phonons, so the emission peaks at 6.74 eV. Of that relaxation, 0.49 eV is the correction for the cell's size, mostly for the ions' polarisation beyond it. The motion and its forces are only those within the cell. By the forces that set off that motion, the phonons' mean energy is 24 meV, and so the Huang–Rhys factor is 43. That makes the band 0.37 eV wide at half its height in the cold, and 0.57 eV at 300 K. The two states' parabolas cross 10.9 eV up, which is the classical barrier to capture without light. Any error in HSE06's gap passes into these energies.", "The spin isn't settled, since with no unpaired electrons the charge of 0 lies only about 0.12 eV higher than with two. At a charge of −1 the defect has more electrons than its kind usually holds. The extra electrons may be trapped on the host's atoms beside it, and no run shows whether they would be lower if trapped far away.", "These further numbers aren't settled. A state at a charge of +1 isn't counted, since a carrier might trap itself more deeply. If it is counted, then by r²SCAN's own states, at +2, +1, 0, −1 and −2, (+2/+1) lies 1.26 eV below the conduction-band bottom, and (+1/−1) lies 0.72 eV below the conduction-band bottom. At a charge of +1 the search for a trapped electron found one that is bound by 1.72 eV, but only 20% of it lies on its leading atom. The distortion that traps the electron costs 1.53 eV, so that its light would peak at 5.41 eV.", "At a charge of −1, but for the move of the conduction-band bottom to HSE06's, electrons are bound hardly more deeply than in the perfect crystal, if at all, and may lie on the host. So that charge isn't counted. A separate search, for the crystal's doping limits, found this defect lower, with a formation energy at the valence-band top of −4.64 eV at a charge of +1 (for a charged state, that is VASP's energy plus the two codes' difference in this study). So which charges are stable isn't settled, nor is any level or energy that this undercuts. Whether a charge more negative than +1 is stable isn't known, since that turns on an energy that this method can't give.", "These numbers aren't settled, and are only for information. The charges that came out stable are +2, 0 and −1. With the Fermi level at the valence-band top, the formation energy came out at −3.64 eV or less at a charge of +1, 3.45 eV at 0, 11.23 eV at −1 and 20.40 eV at −2. A bound isn't a run's energy, but that of the next charge with a weakly bound carrier added. Counted from the valence-band top, the runs put the level (+2/0) at 7.75 eV and the level (0/−1) at 7.78 eV.", "F₂ is taken as no richer than at 1000 K and 1 bar, and all else is at 0 K. With the Fermi level less than 6.02 eV above the valence-band top its energy is below zero, so it would form until it had pushed the Fermi level back.", "Each charge's spin was chosen at a k-point that splits degenerate levels, and in PBEsol unless another came close there, so a higher one may be the true one. Only its likeliest places were calculated, so a lower one may have been missed. Only the nearest neighbours are listed, so longer bonds may be left out. HSE06 often makes so wide a gap too narrow, by a few tenths of an eV or, in the widest, by over 2 eV, so levels may lie further from one edge or both than is given, and one just inside the true gap may be missed. The edges' error also passes into the formation energies of charged states, and of those with a shallow or localised carrier."]}, "run_times": {"this_property": ["Our DFT code, r²SCAN single point (9 atoms, 64 k-points): 6 s on 4 vCPUs (Intel Xeon).", "Our DFT code, HSE06 single point with band energies (9 atoms, 48 k-points, bands at 5 k-points): 29 s on 16 vCPUs (AMD EPYC).", "Our DFT code, r²SCAN single point with band energies (9 atoms, 135 k-points, bands at 4 k-points): 9 s on 4 vCPUs (Intel Xeon).", "Our DFT code, r²SCAN DFPT Γ-point phonons, permittivity and Born charges with their ground state (9 atoms, 64 k-points, further k-points of its own for the field's response): 17 s on 16 vCPUs (AMD EPYC).", "pydefect, finite-size charge corrections, 23 runs: 2 to 6 s each on 4 vCPUs, summing to 58 s.", "Our DFT code, r²SCAN single point, 6 runs (1 k-point): from 31 s (73 atoms, charged cell) to 75 s (73 atoms, spin-polarised, charged cell) on 4 vCPUs (Intel Xeon), summing to 5.6 min.", "Its runs, timed or not, include those on the perfect crystal, and any on an element, but not those behind its hull of competing phases."]}}